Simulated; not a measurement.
{"formula": "DyNiGa2", "space_group": "Cmcm", "property": "plasma frequency and Fermi velocity", "method": {"name": "r²SCAN", "program": "Our DFT code and BoltzTraP2 26.3.1", "known_error": "In our tests on 28 metals, its plasma frequencies missed the measured ones by 13% in the median and were mostly too high, most of all in the magnets Fe and FeSn, at 1.7 and 2.6 times the measured."}, "notes": ["BoltzTraP2 interpolated the bands from 684 irreducible k-points. The sums over the Fermi surface are at 300 K, without spin–orbit coupling. The plasma frequency is Drude's, unscreened. All electrons are taken to have one mean free path λ, which isn't calculated. Correlations that make electrons heavier are left out.", "The remaining notes are on the crystal's structure and ground state.", "Dy is calculated as trivalent, with its 4f electrons held in the core, so their moment and levels are left out. Its PAW file is pslibrary's, regenerated with an added f projector that was set by agreement with VASP."], "values": {"plasma_frequency_eV": 4.01, "rms_fermi_velocity_1e5_m_per_s": 5.4, "resistivity_times_mean_free_path_1e-16_ohm_m2": 17.4, "lowest_plasma_frequency_eV": 3.21, "highest_plasma_frequency_eV": 4.87, "resistivity_times_mean_free_path_along_best_axis_1e-16_ohm_m2": 11.8, "resistivity_times_mean_free_path_along_worst_axis_1e-16_ohm_m2": 24.4}, "structure": {"cell": {"a": 4.071, "b": 10.095, "c": 6.603}, "sites": [["Dy", "4c", 0, 0.0699, 0.25], ["Ni", "4c", 0, 0.7888, 0.25], ["Ga", "8f", 0, 0.3526, 0.0546]], "relaxed_in": "r²SCAN", "starting_structure": "a calculated one from the Materials Project"}, "ground_state": {"method": "r²SCAN", "program": "our DFT code", "energy_above_hull_meV_per_atom": 0, "magnetic_order_without_4f_moments": "none"}, "notes_on_the_results": {"notes": ["The plasma frequency is 4.87 eV along a, 3.78 along b and 3.21 along c, with a root mean square of 4.01. On their own k-mesh, these sums have 0.36 states per eV and atom at the Fermi level.", "The resistivity times λ is 11.8 × 10⁻¹⁶ Ω m² along a, 21.5 along b and 24.4 along c, with a harmonic mean of 17.4."]}, "run_times": {"this_property": ["Our DFT code, r²SCAN single point with band energies (8 atoms, 320 k-points, bands at 108 k-points): 24 s on 4 vCPUs (AMD EPYC).", "Our DFT code, r²SCAN single point with band energies, 4 runs (8 atoms, 320 k-points): from 9 s (bands at 320 k-points) to 14 s (bands at 684 k-points) on 16 vCPUs (AMD EPYC), summing to 43 s.", "BoltzTraP2, band interpolation and Boltzmann transport, 3 runs (8 atoms, 5 bands): from 4 s (108 irreducible k-points) to 10 s (684 irreducible k-points) on 4 vCPUs (AMD EPYC), summing to 21 s.", "Together these used 14 vCPU-minutes."]}}